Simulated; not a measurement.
{"material": "amorphous SiO₂/largely crystalline HfO₂ with an oxide layer of 75% B and 25% Lu", "family": "dipole layers between amorphous silica and largely crystalline hafnia", "design": {"dopant": "Lu", "codopant": "B", "share": 75}, "added_cations_1e14_per_cm2": {"B": 5.44, "Lu": 1.81}, "method": "Learned potentials made this structure. NEP89 quenched the two films, and PET-MAD relaxed them, and then, with every mass set to 25 u, melted the middle of the stack at 5000 K, held it at 3200 K for 4.5 ps, cooled it to 1400 K in 9 ps and then to 100 K, and relaxed it. r²SCAN at 500 eV (PAW, Γ point, dipole correction) then relaxed it for up to 12 steps, towards 0.12 eV/Å. Atoms tagged 0 stayed where the potentials put them, and those tagged 2 moved as one body. The undoped stacks' and crystalline oxides' values were calculated beforehand in the DFT code, with the same PAW files. A threshold shift is the vacuum step of a blank, which is the same stack with a layer of HfO₂, less this stack's.", "check_against_measurements": "This method missed its check: for six elements, differences between mean shifts were 0.32 V off, where 0.25 was allowed and predicting no change gives 0.44. That supports a large change's direction, and not its size. The other quantities are unchecked. No measured shift was compared for B. No measured shift was compared for Lu.", "limits": "There is no silicon channel, gate metal or fixed charge, and the layer was put at the interface by hand. The potentials have no explicit long-range electrostatics. PET-MAD's energies favour large dipoles more than r²SCAN's do, so it probably exaggerates differences between layers. The slab's free faces can set its gap. The melt's height is fixed by an assumed volume for each oxide, which the added thickness mostly repeats.", "note": "This is one small glass. Its step scatters from glass to glass by 0.6 to 1.2 V, depending on the layer, so only the mean of many is a prediction. A state's shares are as the DFT code divides it among the atoms, and another division would give other shares.", "zero_of_the_shifts": "The blank only adds HfO₂ to HfO₂, which should shift nothing, yet its vacuum step lies 0.26 ± 0.05 V from that of the stack with no layer, for an unknown cause. So the zero of these shifts is unsure by about that much, and those from the blank were mostly more negative than the measured ones. This layer's mean shift is negative from the blank and positive from the stack with no layer, so the calculation doesn't show which way it moves a threshold.", "threshold_shift_of_all_cells_V": {"mean": -0.133, "standard_error": 0.079, "cells": 128, "mean_from_the_stack_with_no_layer": 0.132}, "r2SCAN": {"vacuum_step_hafnia_less_silica_eV": -1.444, "slab_gap_eV": 4.236, "highest_filled_state_shares": {"O": 0.92, "Si": 0.0, "Hf": 0.04, "Lu": 0.03, "B": 0.01}, "lowest_empty_state_shares": {"O": 0.39, "Si": 0.0, "Hf": 0.61, "Lu": 0.0, "B": 0.0}, "threshold_shift_V": 0.469, "largest_force_left_eV_per_angstrom": 0.075, "dopants": {"B": {"effective_coordination_number": 3.06, "oxygen_bond_angstrom": 1.395, "share_of_its_oxygens_on_Si": 0.14, "share_of_its_oxygens_on_Hf": 0.43}, "Lu": {"effective_coordination_number": 5.78, "oxygen_bond_angstrom": 2.237, "share_of_its_oxygens_on_Si": 0.08, "share_of_its_oxygens_on_Hf": 0.58}}, "Si_O_Si_bridges": 46, "oxygens_on_one_Si": 4, "O_O_bonds": 0}, "structure_from_the_learned_potentials": {"cell_angstrom": [10.5, 10.5, 29.0], "elements": "O O O O O O Si O Si Si Si O O O O O Si Si Si O O O O O O Si Si Si O O O Si O O O O Si O O O O Si O O O O Si Si O O Si Si O O Si O O O O O Si Si Si Si O O O Si O O O Si O O Hf O O Hf O Hf O O O Hf O Hf O O O O Hf O Hf Hf Hf Hf O O O O O O Hf O O O Hf O Hf O O O O Hf O O Hf Hf O O O Hf O O Hf O Hf O O O Hf Hf O O O Hf Hf O O O O Hf O O O O O Lu B Lu O O B B O O O B O O O O B B", "tags": "10111001101101000101001001100010000101111001000010001111001111100101010121112212222122111221211121121122211112112222121221122112211122122111222111111111111111111111", "positions_angstrom": [[7.682, 2.621, 9.783], [5.072, 6.774, 6.56], [5.074, 6.866, 10.055], [7.605, 4.351, 11.572], [0.914, 7.962, 12.092], [7.881, 7.636, 6.223], [1.552, 8.604, 6.566], [5.794, 4.391, 9.587], [4.538, 5.403, 9.706], [4.148, 9.952, 6.398], [8.423, 0.283, 11.913], [3.796, 4.285, 13.569], [2.979, 3.093, 6.468], [4.129, 1.12, 13.029], [3.766, 5.393, 8.29], [9.77, 1.144, 8.655], [4.413, 2.364, 6.699], [6.275, 8.858, 12.642], [8.202, 1.289, 9.059], [3.658, 5.093, 10.99], [1.189, 4.68, 8.049], [5.832, 3.13, 6.391], [2.074, 10.132, 12.453], [2.469, 7.542, 7.43], [9.342, 5.638, 5.502], [0.712, 6.429, 11.678], [3.505, 10.132, 13.234], [9.357, 4.074, 5.949], [6.7, 7.83, 8.415], [0.802, 9.751, 7.429], [1.063, 6.459, 10.074], [0.252, 5.694, 8.91], [4.373, 0.968, 5.851], [9.897, 6.681, 7.91], [2.63, 5.498, 5.967], [7.807, 6.528, 10.238], [3.447, 0.871, 8.852], [7.212, 10.217, 12.816], [0.782, 9.877, 10.066], [5.519, 2.601, 11.436], [9.678, 5.999, 12.028], [7.42, 2.819, 6.671], [1.883, 1.278, 8.669], [2.78, 2.869, 11.676], [0.444, 3.66, 5.861], [4.423, 2.023, 8.287], [1.805, 4.212, 6.593], [0.62, 0.262, 8.668], [6.596, 8.601, 11.071], [3.784, 10.035, 7.991], [9.432, 7.019, 6.37], [6.34, 7.835, 6.837], [4.657, 9.122, 12.702], [9.67, 4.791, 9.761], [6.553, 7.472, 9.96], [1.615, 5.334, 12.466], [8.34, 2.939, 5.263], [7.462, 1.465, 7.604], [7.343, 7.919, 18.129], [3.827, 0.784, 10.423], [4.072, 1.872, 11.611], [8.678, 5.381, 10.912], [2.909, 4.399, 12.22], [3.541, 6.37, 7.015], [8.438, 3.956, 7.347], [8.06, 0.23, 10.303], [2.795, 9.296, 5.693], [6.617, 3.458, 10.621], [5.598, 9.187, 6.273], [8.97, 8.948, 16.139], [0.24, 7.899, 5.826], [0.789, 9.524, 11.666], [7.748, 3.055, 21.719], [8.718, 10.207, 18.417], [2.05, 6.29, 19.658], [9.844, 10.055, 12.199], [7.747, 10.056, 21.72], [3.909, 1.302, 22.216], [8.635, 1.818, 12.469], [1.244, 6.551, 23.311], [7.791, 1.304, 23.676], [10.276, 6.553, 21.917], [10.275, 3.052, 21.919], [7.646, 2.955, 19.601], [2.538, 4.801, 23.687], [1.244, 3.051, 23.312], [0.883, 2.811, 17.968], [3.456, 7.856, 19.445], [9.566, 6.452, 18.102], [7.791, 4.803, 23.674], [6.498, 3.05, 23.306], [2.014, 5.374, 17.732], [9.161, 4.802, 22.204], [2.179, 3.074, 19.632], [4.797, 1.837, 18.386], [7.256, 9.764, 19.737], [0.098, 1.301, 23.732], [3.402, 4.825, 20.137], [0.734, 10.042, 17.776], [5.352, 1.3, 23.737], [6.261, 3.232, 18.168], [6.409, 1.09, 19.522], [1.244, 10.05, 23.312], [0.097, 4.802, 23.733], [2.498, 6.555, 21.73], [3.419, 3.306, 17.97], [10.383, 4.561, 17.857], [8.72, 4.669, 20.006], [4.75, 9.964, 16.213], [10.274, 10.051, 21.921], [3.739, 10.378, 17.96], [3.677, 1.557, 20.062], [5.022, 10.051, 21.924], [6.498, 6.55, 23.305], [2.539, 1.304, 23.688], [5.351, 8.3, 23.737], [5.215, 7.248, 18.56], [9.161, 1.302, 22.204], [1.183, 1.072, 19.738], [2.496, 3.056, 21.729], [7.749, 6.555, 21.719], [7.954, 6.498, 19.586], [2.889, 4.288, 15.779], [2.539, 8.304, 23.686], [3.911, 8.301, 22.214], [8.891, 8.314, 20.113], [9.777, 8.542, 18.086], [5.351, 4.801, 23.737], [7.79, 8.303, 23.674], [6.188, 5.756, 19.39], [2.185, 9.854, 19.257], [10.144, 1.238, 18.366], [0.097, 8.3, 23.734], [5.022, 3.051, 21.924], [6.688, 5.611, 16.492], [6.498, 10.05, 23.306], [9.162, 8.301, 22.204], [4.402, 5.442, 17.262], [9.048, 1.553, 20.082], [5.855, 8.466, 20.056], [5.023, 6.55, 21.922], [3.909, 4.801, 22.216], [2.496, 10.057, 21.73], [0.785, 4.681, 19.812], [6.692, 7.77, 13.726], [8.371, 3.291, 14.479], [5.091, 8.057, 16.686], [7.198, 2.635, 16.266], [5.475, 5.065, 16.45], [7.126, 7.61, 15.78], [5.436, 1.36, 16.513], [5.228, 4.095, 15.452], [3.142, 4.609, 17.163], [8.155, 10.114, 16.018], [10.095, 4.474, 15.834], [8.839, 3.004, 17.888], [3.385, 9.912, 14.827], [9.74, 3.749, 14.803], [8.556, 0.908, 16.139], [0.985, 8.125, 19.334], [10.369, 3.079, 13.744], [6.813, 9.795, 15.783], [9.092, 2.612, 13.429], [3.916, 4.181, 14.92]]}, "structure_after_r2SCAN": {"cell_angstrom": [10.5, 10.5, 29.0], "elements": "O O O O O O Si O Si Si Si O O O O O Si Si Si O O O O O O Si Si Si O O O Si O O O O Si O O O O Si O O O O Si Si O O Si Si O O Si O O O O O Si Si Si Si O O O Si O O O Si O O Hf O O Hf O Hf O O O Hf O Hf O O O O Hf O Hf Hf Hf Hf O O O O O O Hf O O O Hf O Hf O O O O Hf O O Hf Hf O O O Hf O O Hf O Hf O O O Hf Hf O O O Hf Hf O O O O Hf O O O O O Lu B Lu O O B B O O O B O O O O B B", "tags": "10111001101101000101001001100010000101111001000010001111001111100101010121112212222122111221211121121122211112112222121221122112211122122111222111111111111111111111", "positions_angstrom": [[7.677, 2.623, 9.78], [5.072, 6.774, 6.56], [5.052, 6.872, 10.045], [7.608, 4.359, 11.566], [0.917, 7.992, 12.088], [7.881, 7.636, 6.223], [1.552, 8.604, 6.566], [5.797, 4.402, 9.58], [4.535, 5.405, 9.702], [4.148, 9.952, 6.398], [8.337, 0.261, 11.887], [3.693, 4.244, 13.512], [2.979, 3.093, 6.468], [4.067, 1.158, 13.008], [3.766, 5.393, 8.29], [9.77, 1.144, 8.655], [4.413, 2.364, 6.699], [6.151, 8.89, 12.592], [8.202, 1.289, 9.059], [3.636, 5.099, 10.969], [1.189, 4.68, 8.049], [5.832, 3.13, 6.391], [1.974, 10.247, 12.344], [2.469, 7.542, 7.43], [9.342, 5.638, 5.502], [0.689, 6.465, 11.661], [3.382, 10.186, 13.144], [9.357, 4.074, 5.949], [6.7, 7.83, 8.415], [0.802, 9.751, 7.429], [1.049, 6.485, 10.06], [0.252, 5.694, 8.91], [4.373, 0.968, 5.851], [9.897, 6.681, 7.91], [2.63, 5.498, 5.967], [7.777, 6.556, 10.257], [3.447, 0.871, 8.852], [7.115, 10.226, 12.796], [0.715, 9.85, 10.034], [5.505, 2.624, 11.436], [9.648, 6.067, 12.009], [7.42, 2.819, 6.671], [1.883, 1.278, 8.669], [2.74, 2.868, 11.573], [0.444, 3.66, 5.861], [4.423, 2.023, 8.287], [1.805, 4.212, 6.593], [0.62, 0.262, 8.668], [6.519, 8.652, 11.029], [3.784, 10.035, 7.991], [9.432, 7.019, 6.37], [6.34, 7.835, 6.837], [4.537, 9.176, 12.624], [9.657, 4.81, 9.763], [6.523, 7.49, 9.957], [1.565, 5.334, 12.414], [8.34, 2.939, 5.263], [7.462, 1.465, 7.604], [6.956, 8.012, 18.018], [3.852, 0.774, 10.412], [4.053, 1.895, 11.578], [8.665, 5.409, 10.906], [2.842, 4.388, 12.153], [3.541, 6.37, 7.015], [8.438, 3.956, 7.347], [8.01, 0.215, 10.272], [2.795, 9.296, 5.693], [6.614, 3.466, 10.615], [5.598, 9.187, 6.273], [8.642, 9.011, 16.019], [0.24, 7.899, 5.826], [0.708, 9.536, 11.632], [7.296, 3.138, 21.562], [8.354, 10.27, 18.267], [1.639, 6.389, 19.506], [9.749, 10.014, 12.173], [7.295, 10.139, 21.562], [3.457, 1.384, 22.059], [8.548, 1.804, 12.4], [0.792, 6.633, 23.154], [7.34, 1.386, 23.519], [9.824, 6.635, 21.76], [9.823, 3.135, 21.762], [7.237, 3.051, 19.446], [2.087, 4.884, 23.53], [0.792, 3.133, 23.154], [0.477, 2.913, 17.814], [3.08, 7.954, 19.393], [9.207, 6.556, 17.962], [7.339, 4.885, 23.517], [6.046, 3.132, 23.149], [1.668, 5.456, 17.591], [8.709, 4.884, 22.046], [1.764, 3.17, 19.473], [4.403, 1.9, 18.246], [6.873, 9.856, 19.577], [-0.354, 1.383, 23.575], [2.989, 4.911, 19.987], [0.38, 10.148, 17.64], [4.9, 1.382, 23.58], [5.85, 3.314, 18.027], [6.002, 1.178, 19.38], [0.792, 10.132, 23.155], [-0.355, 4.884, 23.576], [2.046, 6.637, 21.573], [3.033, 3.376, 17.834], [9.965, 4.648, 17.717], [8.328, 4.75, 19.843], [4.44, 10.001, 16.132], [9.822, 10.133, 21.763], [3.378, 10.442, 17.835], [3.231, 1.598, 19.899], [4.57, 10.133, 21.767], [6.046, 6.632, 23.148], [2.087, 1.387, 23.531], [4.899, 8.382, 23.58], [4.812, 7.328, 18.477], [8.71, 1.384, 22.047], [0.747, 1.183, 19.595], [2.044, 3.138, 21.571], [7.297, 6.637, 21.562], [7.569, 6.591, 19.44], [2.618, 4.381, 15.648], [2.087, 8.386, 23.528], [3.459, 8.383, 22.057], [8.503, 8.405, 19.97], [9.449, 8.633, 17.962], [4.899, 4.883, 23.58], [7.338, 8.385, 23.516], [5.806, 5.845, 19.289], [1.81, 9.989, 19.144], [9.74, 1.323, 18.196], [-0.355, 8.382, 23.576], [4.57, 3.133, 21.767], [6.393, 5.657, 16.481], [6.046, 10.132, 23.149], [8.71, 8.383, 22.046], [4.072, 5.505, 17.2], [8.615, 1.633, 19.913], [5.484, 8.567, 19.93], [4.571, 6.632, 21.765], [3.457, 4.883, 22.058], [2.044, 10.139, 21.572], [0.38, 4.78, 19.651], [6.509, 7.757, 13.646], [8.108, 3.313, 14.36], [4.745, 8.095, 16.594], [6.833, 2.688, 16.119], [5.178, 5.103, 16.462], [6.824, 7.646, 15.732], [5.091, 1.406, 16.4], [4.97, 4.115, 15.463], [2.799, 4.686, 17.052], [7.826, 10.171, 15.899], [9.73, 4.648, 15.686], [8.433, 3.103, 17.717], [3.135, 9.925, 14.708], [9.427, 3.904, 14.656], [8.229, 0.964, 16.015], [0.618, 8.242, 19.223], [10.107, 3.315, 13.583], [6.481, 9.84, 15.678], [8.889, 2.698, 13.313], [3.692, 4.211, 14.865]]}, "run_times": ["melt and quench of 2 cells with the learned potential PET-MAD, 64 runs (164 atoms): 1,990 to 3,538 s each on 4 vCPUs (AMD EPYC, Intel Xeon).", "r²SCAN relaxation, 128 runs (164 atoms): 103 to 1,039 s each on 16 vCPUs (AMD EPYC, Intel Xeon).", "HSE06 single point, 4 runs (164 atoms): 439 to 869 s each on 16 vCPUs (AMD EPYC, Intel Xeon)."]}